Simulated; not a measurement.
{"formula": "Cs5U2S4ICl8", "space_group": "Immm", "property": "vacancy", "of": {"defect": "Cl vacancy", "site": ["Cl", "8l", 0, 0.241, 0.1384], "charge": 0}, "method": {"name": "r²SCAN+rVV10 supercell, relaxed in a fixed cell", "program": "dft", "known_error": "In 25 pure metals the vacancy's energy was 0.3 eV from the measured one on average and up to 1.1 eV off, and five vacancies other than O's in compounds with a gap were 0.2 to 1.1 eV too low; no alloy or metallic compound was checked, and of magnetic compounds only two oxides, whose O vacancies were 0.3 and 0.9 eV too high."}, "notes": ["It is in an antiferromagnetic supercell of 80 atoms that repeats every 10.8 Å.", "In the compound the chemical potential of Cl is at most its element's, and wherever it is lower, the vacancy costs less by as much.", "Only the neutral defect was calculated, though in a crystal with a gap a charged one may cost less.", "An element's sites are numbered in the order in which the structure lists them.", "The values leave out spin–orbit coupling.", "The remaining notes are on the crystal's structure and ground state.", "A partly filled 5f shell has several states in r²SCAN, and a calculation can end in one that is up to 0.1 eV per atom above the lowest, with another gap and another ranking of the magnetic orders.", "The ground state's moments on uranium are the spins alone, without the orbital moments that spin–orbit coupling brings. The real moments on uranium, and their order, may be quite different, or they may vanish.", "r²SCAN puts the filled 5f levels of uranium too high and the empty ones too low, so the real gap may be much wider than r²SCAN's, as it was by 1.5 to 2 eV in our tests of three dioxides.", "The ground state leaves out spin–orbit coupling, which may narrow its gap.", "r²SCAN+rVV10 can choose the wrong magnetic order, or give one to a crystal that really has none."], "caution": "Some of these results are doubtful; see the notes after them.", "values": {"formation_energy_with_its_atom_put_in_its_element_eV": 3.27, "the_same_with_no_atom_moved_eV": 3.62, "element_as": "Cl₂ molecules", "change_of_net_moment_muB": null}, "structure": {"cell": {"a": 7.429, "b": 10.465, "c": 17.278}, "sites": [["Cs", "2a", 0, 0, 0], ["Cs", "8l", 0, 0.2624, 0.3366], ["U", "4j", 0.5, 0, 0.3914], ["S", "8n", 0.2445, 0.4014, 0], ["I", "2b", 0, 0.5, 0.5], ["Cl", "8l", 0, 0.241, 0.1384], ["Cl", "8m", 0.2551, 0, 0.2782]], "relaxed_in": "r²SCAN+rVV10", "starting_structure": "a calculated one from the Materials Project"}, "ground_state": {"method": "r²SCAN+rVV10", "program": "dft", "energy_above_hull_meV_per_atom": 0, "magnetic_order": "antiferromagnetic"}, "notes_on_the_results": {"notes": ["Of the sites that DFT relaxed, the cheapest is Cl1.", "Relaxing moves the nearest atom, U, by 0.28 Å outwards.", "It has a net moment of 0.65 μB. This cell's electrons don't divide between the spins in whole numbers, as a lone defect's would, so its moment is unsure. The crystal's gap in r²SCAN+rVV10 is 0.93 eV, and the vacancy leaves 3.0 electrons in levels about 0.2 eV under the conduction band. Further filled levels lie up to about 0.1 eV above the valence band. In so small a cell, the vacancy's energy can lie 0.5 eV from a lone one's.", "A learned potential (PET-OMat) gave DFT its first guesses, and found no other low minimum by pushing the atoms around this vacancy. Also relaxed: another Cl1, 0.01 eV higher (its largest move is U's 0.28 Å and its highest filled level lies about 0.9 eV above the valence band); a third Cl1, 0.03 eV higher (its largest move is U's 0.29 Å and its highest filled level lies about 0.9 eV above the valence band); a fourth Cl1, 0.03 eV higher (its largest move is U's 0.29 Å and its highest filled level lies about 0.9 eV above the valence band); Cl2, 0.22 eV higher; another Cl2, 0.22 eV higher; a third Cl2, 0.22 eV higher; a fourth Cl2, 0.23 eV higher.", "The supercell may have ended in another state of the 5f electrons than the perfect crystal, which would shift this energy."]}, "run_times": {"this_property": ["The learned potential PET-OMat, relaxations of a supercell with a vacancy (79 atoms, 8 defect positions): 3.5 min on 16 vCPUs (AMD EPYC).", "r²SCAN+rVV10 relaxation in a fixed cell, 14 runs (6 k-points, spin-polarised): from 3.2 min (80 atoms, 5 steps) to 12 min (79 atoms, 10 steps) on 16 vCPUs (AMD EPYC), summing to 93 min.", "r²SCAN+rVV10 single point, 24 runs (spin-polarised): from 93 s (80 atoms, 6 k-points) to 13 min (79 atoms, 24 k-points) on 16 vCPUs (AMD EPYC), summing to 2.0 h.", "Together these used 58 vCPU-hours.", "Its runs, timed or not, include those on the perfect crystal, but not any shared ones behind its element's energy."]}}